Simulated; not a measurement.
{"material": "amorphous Hf₃₇Ta₃₀Si₂₇Nb₆ oxide", "family": "amorphous high-κ oxides", "design": {"base": "Hf", "second": "Si", "second_percent": 27, "third": "Nb", "third_percent": 6, "fourth": "Ta", "fourth_percent": 30, "nitrogen": 0}, "nominal_atomic_percent": {"Hf": 11.64, "Nb": 1.89, "O": 68.55, "Si": 8.49, "Ta": 9.43}, "method": "One cell of this glass, which learned potentials quenched from the melt and DFT then relaxed. One cell's values scatter about the glass's. Springs kept the hot anions from pairing. So fast a quench leaves more disorder than a real glass has, and the composition may really crystallise or unmix. VASP then calculated the cells in r²SCAN+rVV10 at one k-point, without spin. A cell counts as relaxed if no force is over 0.15 eV/Å. A learned potential proposes how the ions follow a strain or a field, and directions in which it slides are pinned. That can leave one cell's modulus a fifth too high. The moduli are Voigt's averages, an upper bound. Neighbours are counted within 1.32 times the cation's usual distance to its three nearest anions, and their means are over the cations. The mean bond length averages each kind of bond's median. The formation energy is from the elements' crystals and molecules, whose runs had their own cutoff and k-meshes, with no correction. The electrons' responses are plain r²SCAN's. The spectrum is of independent electrons on a finer mesh, with the empty bands raised by HSE06's shift. Tauc's line is fitted where α is 30,000 to 200,000 per cm, and no gap is given where it ends well below the cells' lowest transitions. The index is at 633 nm, from ε∞ in a finite field, with that spectrum's dispersion.", "check_against_measurements": {"summary": "Against measurements on dense films and bulk glasses of oxides and oxynitrides, this method's mean error, and its root-mean-square error in a change, were: density 1% low and 5% (45 cases); Young's modulus 18% low and 21% (29 cases); index 1% high and 3% (34 cases); dielectric constant κ 3% low and 37% (76 cases); Tauc gap 13% low and 23% (31 cases, and 1 with no value). Over amorphous materials of all sorts, they were 1% high and 2% for 50 bond lengths, and 1% high and 13% for 53 coordination numbers. No formation energy or thermal conductivity was compared.", "properties": {"density": {"bar": "met", "least_change_taken_as_resolved": "12%"}, "Young's modulus": {"bar": "missed, with an error in a change of 21% (23% among films), against a bar of 11% and 64% for predicting no change", "least_change_taken_as_resolved": "26%"}, "refractive index": {"bar": "missed, with an error in a change of 4.1% among films, against a bar of 3.5% and 19% for predicting no change", "least_change_taken_as_resolved": "7%"}, "dielectric constant κ": {"bar": "missed, with an error in a change of 37% (45% among films), against a bar of 15% and 90% for predicting no change", "least_change_taken_as_resolved": "57%"}, "Tauc gap": {"bar": "missed, with an error in a change of 23%, against a bar of 9% and 39% for predicting no change", "least_change_taken_as_resolved": "26%"}, "mean bond length": {"bar": "missed, with an error in a change of 2.7% among films, against a bar of 2% and 22% for predicting no change", "least_change_taken_as_resolved": "4%"}, "mean coordination number": {"bar": "missed, with an error in a change of 13% (15% among films), against a bar of 10% and 69% for predicting no change", "least_change_taken_as_resolved": "17%"}}}, "atoms_in_the_cell": {"Hf": 12, "Nb": 2, "O": 70, "Si": 8, "Ta": 10}, "density_g_per_cm3": 6.633, "mean_coordination": 5.188, "mean_bond_length_angstrom": 1.93, "formation_energy_ev_per_atom": -3.206, "static_dielectric_constant": 15.503, "refractive_index": 1.951, "tauc_gap_ev": 4.658, "electronic_dielectric_constant": 3.683, "hse06_gap_between_levels_at_gamma_ev": 4.51, "failures": ["It gave no elastic constants. They came out unstable, which this method's noise can cause."], "structure_from_the_learned_potential": {"cubic_cell_side_angstrom": 11.16, "positions_angstrom": {"Hf": [[3.078, 10.706, 3.353], [10.58, 8.045, 1.124], [4.314, 7.068, 7.054], [1.538, 2.155, 10.504], [3.456, 4.829, 4.889], [7.838, 8.501, 6.832], [2.336, 10.188, 6.74], [6.471, 2.644, 4.651], [5.953, 1.082, 1.351], [0.222, 5.96, 3.528], [9.849, 3.072, 8.578], [2.937, 6.742, 1.912]], "Nb": [[9.5, 6.359, 9.322], [7.927, 5.805, 1.995]], "O": [[2.667, 3.331, 0.414], [7.114, 5.076, 3.604], [6.101, 1.049, 8.897], [5.99, 9.277, 1.246], [0.945, 4.287, 2.464], [8.318, 2.382, 10.058], [5.737, 8.653, 6.789], [9.794, 6.217, 2.117], [8.608, 10.013, 9.724], [8.395, 2.809, 5.119], [6.487, 8.267, 9.994], [1.733, 3.576, 4.964], [10.005, 10.919, 3.81], [0.385, 1.476, 1.775], [10.701, 10.058, 0.962], [4.746, 3.509, 4.31], [10.106, 4.826, 4.555], [6.708, 10.02, 4.611], [10.603, 2.919, 10.713], [2.652, 1.485, 3.294], [3.998, 5.035, 1.922], [10.57, 5.001, 8.786], [0.226, 7.398, 4.936], [10.745, 2.302, 4.166], [6.098, 5.969, 8.166], [5.6, 3.444, 8.145], [4.8, 4.909, 10.588], [10.636, 3.189, 6.569], [0.379, 9.691, 6.496], [5.044, 6.367, 5.01], [7.553, 6.896, 5.692], [8.919, 1.654, 1.355], [3.288, 2.714, 6.924], [10.649, 7.172, 10.483], [5.197, 2.79, 0.88], [8.566, 7.991, 0.674], [6.548, 4.528, 6.004], [2.308, 6.209, 0.027], [4.253, 7.694, 0.333], [3.363, 1.885, 9.509], [9.256, 1.207, 8.05], [7.038, 0.19, 11.035], [4.213, 0.003, 7.396], [3.949, 10.089, 10.695], [7.448, 7.567, 3.065], [3.99, 7.112, 9.12], [0.987, 7.28, 2.057], [1.378, 9.908, 3.927], [9.019, 9.145, 5.363], [4.392, 11.047, 1.776], [5.927, 1.335, 6.048], [1.677, 0.24, 10.975], [2.371, 6.1, 3.783], [8.221, 4.169, 7.964], [2.94, 8.335, 6.679], [8.487, 4.166, 1.023], [6.616, 1.479, 3.097], [1.942, 8.634, 10.388], [8.212, 10.327, 1.968], [1.501, 0.87, 6.052], [9.925, 8.543, 3.086], [3.987, 10.398, 5.054], [0.879, 2.524, 8.549], [3.383, 8.882, 2.203], [6.5, 6.224, 0.909], [2.081, 10.487, 8.629], [7.811, 5.867, 10.026], [7.305, 10.493, 7.406], [9.11, 7.618, 8.02], [3.291, 5.431, 6.721]], "Si": [[4.139, 4.015, 0.666], [4.405, 9.414, 0.982], [6.691, 4.497, 7.646], [6.589, 5.847, 4.985], [2.402, 10.214, 10.156], [3.002, 7.389, 10.379], [9.874, 3.342, 5.104], [9.098, 2.843, 0.272]], "Ta": [[8.13, 9.193, 3.523], [10.049, 0.253, 2.046], [1.456, 2.547, 6.649], [5.676, 10.584, 6.15], [4.554, 1.836, 8.14], [7.487, 9.366, 0.036], [1.131, 2.608, 3.16], [7.871, 0.49, 9.07], [5.925, 6.406, 10.179], [11.003, 9.197, 4.814]]}}, "structure_relaxed_by_dft": {"cubic_cell_side_angstrom": 11.112, "positions_angstrom": {"Hf": [[3.087, 10.681, 3.313], [10.511, 8.006, 1.09], [4.273, 7.015, 7.003], [1.535, 2.126, 10.492], [3.478, 4.815, 4.779], [7.808, 8.438, 6.833], [2.3, 10.157, 6.683], [6.474, 2.608, 4.701], [6.064, 1.078, 1.39], [0.204, 6.012, 3.547], [9.874, 3.031, 8.514], [2.891, 6.728, 1.917]], "Nb": [[9.423, 6.212, 9.219], [7.892, 5.847, 1.961]], "O": [[2.665, 3.222, 0.561], [7.134, 5.034, 3.571], [6.086, 0.985, 8.875], [5.972, 9.147, 1.233], [0.949, 4.378, 2.427], [8.273, 2.387, 9.953], [5.7, 8.604, 6.789], [9.773, 6.218, 2.116], [8.615, 9.924, 9.667], [8.397, 2.78, 5.166], [6.433, 8.228, 9.916], [1.77, 3.545, 4.87], [9.956, 10.915, 3.796], [0.34, 1.515, 1.686], [10.582, 10.037, 0.938], [4.768, 3.454, 4.283], [10.056, 4.846, 4.558], [6.622, 9.974, 4.588], [10.55, 2.877, 10.654], [2.637, 1.487, 3.194], [3.959, 4.993, 2.015], [10.637, 4.927, 8.771], [0.199, 7.424, 4.965], [10.697, 2.346, 4.042], [6.045, 5.965, 8.116], [5.696, 3.41, 8.162], [4.72, 4.852, 10.591], [10.651, 3.176, 6.512], [0.326, 9.719, 6.494], [5.045, 6.329, 4.955], [7.535, 6.862, 5.675], [8.76, 1.662, 1.312], [3.353, 2.725, 6.887], [10.479, 7.099, 10.424], [5.238, 2.773, 0.96], [8.464, 7.894, 0.758], [6.553, 4.507, 5.985], [2.252, 6.136, 0.055], [4.211, 7.629, 0.305], [3.359, 1.909, 9.495], [9.25, 1.184, 7.97], [7.009, 0.136, 10.956], [4.172, 11.112, 7.393], [3.919, 10.03, 10.636], [7.374, 7.509, 3.095], [3.91, 7.031, 9.061], [0.975, 7.331, 2.06], [1.388, 9.903, 3.937], [8.94, 9.128, 5.342], [4.471, 10.995, 1.766], [5.904, 1.328, 6.11], [1.652, 0.215, 10.941], [2.333, 6.147, 3.795], [8.287, 4.316, 7.955], [2.92, 8.308, 6.613], [8.47, 4.201, 0.97], [6.641, 1.41, 3.183], [1.891, 8.573, 10.365], [8.129, 10.315, 1.96], [1.541, 0.905, 5.999], [9.855, 8.532, 3.071], [3.948, 10.398, 5.04], [0.904, 2.479, 8.512], [3.365, 8.86, 2.18], [6.404, 6.191, 0.92], [2.047, 10.421, 8.583], [7.719, 5.839, 9.998], [7.29, 10.428, 7.367], [9.108, 7.517, 7.948], [3.256, 5.385, 6.625]], "Si": [[4.13, 3.961, 0.758], [4.397, 9.377, 0.966], [6.718, 4.518, 7.629], [6.596, 5.81, 4.935], [2.37, 10.146, 10.106], [2.932, 7.309, 10.328], [9.864, 3.341, 5.062], [9.026, 2.855, 0.233]], "Ta": [[8.051, 9.161, 3.513], [9.961, 0.292, 2.024], [1.514, 2.58, 6.609], [5.622, 10.519, 6.159], [4.575, 1.839, 8.127], [7.451, 9.29, 0.016], [1.15, 2.664, 3.046], [7.872, 0.449, 8.996], [5.836, 6.365, 10.156], [10.926, 9.223, 4.799]]}}, "run_times": ["melt and quench on the learned potential PET-MAD-S 1.6 (with VASP's single points, to correct its pressure), 6 runs (98 to 102 atoms): 6,180 to 7,715 s each on 4 vCPUs (AMD EPYC).", "r²SCAN+rVV10 relaxation in VASP, 6 runs (98 to 102 atoms): 259 to 1,085 s each on 16 vCPUs (AMD EPYC, Intel Xeon).", "r²SCAN response to a field in VASP, 4 runs (98 to 102 atoms): 964 to 2,222 s each on 16 vCPUs (Intel Xeon).", "r²SCAN+rVV10 force constants in VASP, 4 runs (98 to 102 atoms): 602 to 815 s each on 16 vCPUs (AMD EPYC, Intel Xeon).", "r²SCAN+rVV10 elastic constants in VASP, with no result: 1,502 s on 16 vCPUs (AMD EPYC).", "HSE06 levels in VASP, 4 runs (98 to 102 atoms): 124 to 519 s each on 16 vCPUs (AMD EPYC, Intel Xeon).", "r²SCAN optical spectrum in VASP, 4 runs (98 to 102 atoms): 519 to 1,007 s each on 16 vCPUs (AMD EPYC, Intel Xeon).", "r²SCAN+rVV10 elastic constants in VASP, 5 runs (98 to 102 atoms): 941 to 2,187 s each on 16 vCPUs (AMD EPYC, Intel Xeon)."]}